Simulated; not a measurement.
{"material": "amorphous Y₂O₃ on monolayer MoS₂", "family": "amorphous insulators on monolayer channels", "design": {"channel": "MoS2", "host": "Y", "guest": null, "share": 0.3, "nitrogen": 0}, "what": "one periodic stack of partly crystallised Y₂O₃ and monolayer MoS₂, with two interfaces", "formula": "Mo12Y44H8O70S24", "method": "A stack is periodic, with one perfect trigonal prismatic sheet of 12 formula units between the two faces of a film of the insulator. The film was melted and quenched alone by the learned potential PET-MAD, with every mass set to 25 u, and four hydrogens on each face, which extra anions balance (two H₂O in an oxide). Restraints kept it within 21 Å, the anions apart, and each hydrogen on an anion near its face. That potential, with D3's dispersion, laid the sheet on the film and set the stack's height. Then r²SCAN+rVV10 relaxed its atoms for up to about eight steps at Γ, and r²SCAN at one other k-point lined up the sheet and the film's middle by the potentials at their atoms. The insulator's edges are medians over 6 cells of the glass alone, which PET-MAD quenched and r²SCAN relaxed. They are from PBE0 with 1/ε∞ of exact exchange, in one snapshot of PET-MAD's zero-point and 300 K vibrations. The sheet is cut from the 2H crystal, as r²SCAN+rVV10 relaxes that. Its edges are the free sheet's in HSE06, each moved as spin–orbit coupling moves r²SCAN's. The code is our DFT code, but for the crystal, the spin–orbit shifts and the glass's ε∞, which are VASP's.", "check_against_measurements": {"summary": "This method failed its check, against 20 barriers for holes by photoemission on MoS₂ and WS₂ of one or more layers. A change of insulator was 1.31 eV off (root mean square), where 0.5 was allowed and predicting no change gives 1.28. The values were 1.0 eV off, and the worst, one each of TiO₂ and ZnO, 2.5 eV. Three changes of channel on silica were 0.95 eV off, against 0.57. Six conduction edges by internal photoemission were from 0.4 eV too low to 1.4 eV too high. These figures are from before hydrogen was tethered to the anions in the melt. The channel's gap, which the barrier for electrons subtracts, is unchecked, as are the density, the permittivity and the bonds.", "properties": {}}, "caveats": ["The barriers rest on the dipoles of the film's faces, which the potential and the assumed amount of hydrogen set, and the standard errors leave that out. The potential feels no long-range field, and nothing keeps a film unpolarised. So a stack's barriers are for the film's middle, between faces whose own can differ by 2 eV. An insulator that is grown on a sheet may meet it quite differently, and its screening of the sheet's gap isn't included.", "A stack has a gap if r²SCAN gives it over 0.3 eV at its one k-point. The others are averaged in, and the mean is unsound if they are the majority.", "By our own rule, a cell is partly crystallised if its cations' strongest Bragg peak is over half a perfect crystal's. Glassy ones have 0.15 to 0.4 of it, and some lie between.", "The hybrid's gaps of these glasses can miss those of real films by about 2 eV either way. Silica's is 9.9 eV against a measured 8.9 (Afanas'ev and Stesmans, 2000).", "The quick quench leaves defects in some films, such as molecules of water, or silicon with under four anions."], "caution": "Some of these results are doubtful; see the notes after them.", "this_stack": {"electron_barrier_ev": 3.539, "hole_barrier_ev": -0.163, "r2scan_gap_at_one_k_point_ev": 0.929}, "mean_of_all_stacks": {"electron_barrier_ev": 3.442, "hole_barrier_ev": -0.067, "percent_with_a_gap": 93.75}, "partly_crystallised": true, "strongest_bragg_peak_of_the_cations": 0.654, "closest_pair_across_without_hydrogen": {"atoms": "S–O", "angstrom": 2.96}, "hydrogens_on_no_anion": 0, "oxygens_with_two_or_more_hydrogens": 0, "quench_ps": 14.4, "structure_from_learned_potential": {"lattice_angstrom": [[11.0, 0.0, 0.0], [-5.5, 9.526, 0.0], [0.0, 0.0, 24.875]], "sites_fractional": [["Mo", 0.1562, 0.6747, 0.0585], ["S", 0.8236, 0.3427, 0.995], ["S", 0.8223, 0.341, 0.1209], ["Mo", 0.3266, 0.0097, 0.057], ["S", 0.9892, 0.6718, 0.9956], ["S", 0.9905, 0.6772, 0.1205], ["Mo", 0.1582, 0.1777, 0.0567], ["S", 0.8225, 0.8392, 0.9938], ["S", 0.8248, 0.8428, 0.1192], ["Mo", 0.3244, 0.5081, 0.0586], ["S", 0.9905, 0.1778, 0.9948], ["S", 0.9861, 0.1707, 0.1178], ["Mo", 0.4909, 0.8417, 0.0582], ["S", 0.1565, 0.5076, 0.9965], ["S", 0.1564, 0.5082, 0.1211], ["Mo", 0.4911, 0.3418, 0.0579], ["S", 0.1582, 0.0109, 0.9949], ["S", 0.1582, 0.0098, 0.117], ["Mo", 0.6577, 0.6744, 0.0577], ["S", 0.3258, 0.3443, 0.995], ["S", 0.324, 0.3409, 0.1204], ["Mo", 0.8216, 0.0061, 0.0559], ["S", 0.4905, 0.6746, 0.996], ["S", 0.4918, 0.6754, 0.1205], ["Mo", 0.6573, 0.1766, 0.0574], ["S", 0.3236, 0.8399, 0.9957], ["S", 0.3237, 0.8428, 0.1207], ["Mo", 0.8231, 0.5076, 0.0585], ["S", 0.492, 0.1768, 0.9948], ["S", 0.4912, 0.1756, 0.1204], ["Mo", 0.9892, 0.8405, 0.0564], ["S", 0.6578, 0.5077, 0.9956], ["S", 0.6566, 0.5084, 0.1206], ["Mo", 0.9883, 0.3419, 0.0581], ["S", 0.6552, 0.0084, 0.9945], ["S", 0.6587, 0.0111, 0.1194], ["O", 0.9737, 0.9206, 0.7858], ["O", 0.573, 0.3135, 0.5101], ["O", 0.7682, 0.2324, 0.435], ["O", 0.1008, 0.9799, 0.2367], ["O", 0.9821, 0.5943, 0.2604], ["Y", 0.8776, 0.0815, 0.4921], ["Y", 0.2787, 0.6351, 0.3843], ["O", 0.5241, 0.5505, 0.8304], ["O", 0.3897, 0.8041, 0.5846], ["O", 0.2565, 0.6796, 0.2887], ["O", 0.6856, 0.4337, 0.334], ["O", 0.9669, 0.2502, 0.5526], ["O", 0.3999, 0.864, 0.3761], ["Y", 0.2733, 0.7347, 0.6575], ["O", 0.3454, 0.8122, 0.7998], ["Y", 0.6242, 0.3487, 0.4249], ["O", 0.6695, 0.4332, 0.7864], ["Y", 0.2404, 0.305, 0.413], ["Y", 0.8315, 0.0353, 0.7812], ["Y", 0.6573, 0.7333, 0.6844], ["O", 0.6925, 0.69, 0.5034], ["O", 0.8712, 0.294, 0.2719], ["O", 0.2043, 0.118, 0.3611], ["O", 0.4263, 0.2935, 0.2726], ["O", 0.0462, 0.685, 0.6492], ["Y", 0.8177, 0.3464, 0.8046], ["O", 0.2825, 0.919, 0.7011], ["O", 0.9638, 0.258, 0.798], ["Y", 0.8617, 0.204, 0.3601], ["O", 0.1547, 0.4901, 0.6453], ["O", 0.4944, 0.1487, 0.3826], ["Y", 0.5531, 0.1958, 0.299], ["O", 0.8793, 0.397, 0.7181], ["Y", 0.566, 0.7853, 0.5499], ["O", 0.9774, 0.4574, 0.8688], ["O", 0.747, 0.9473, 0.4175], ["Y", 0.6882, 0.4098, 0.6939], ["O", 0.9531, 0.091, 0.3084], ["Y", 0.9904, 0.4434, 0.4553], ["O", 0.0795, 0.9409, 0.4453], ["O", 0.0045, 0.182, 0.4192], ["Y", 0.4145, 0.3159, 0.7898], ["O", 0.3694, 0.9899, 0.4793], ["O", 0.2538, 0.4019, 0.3251], ["O", 0.2099, 0.4726, 0.4495], ["O", 0.8417, 0.5931, 0.5613], ["O", 0.1946, 0.5111, 0.785], ["O", 0.6543, 0.8766, 0.2336], ["Y", 0.9665, 0.9622, 0.3759], ["O", 0.3257, 0.0923, 0.8079], ["Y", 0.2117, 0.0553, 0.5233], ["Y", 0.0943, 0.4566, 0.2782], ["O", 0.0601, 0.9683, 0.6599], ["Y", 0.5636, 0.9963, 0.4354], ["O", 0.9417, 0.0706, 0.8715], ["Y", 0.6119, 0.4931, 0.5589], ["O", 0.1364, 0.6941, 0.432], ["Y", 0.0562, 0.3562, 0.7222], ["O", 0.7135, 0.3298, 0.6126], ["O", 0.3006, 0.597, 0.8787], ["O", 0.5036, 0.6825, 0.3442], ["Y", 0.92, 0.7268, 0.478], ["Y", 0.349, 0.4609, 0.6538], ["Y", 0.7759, 0.668, 0.7978], ["O", 0.2028, 0.2531, 0.6132], ["O", 0.9766, 0.984, 0.5448], ["O", 0.8089, 0.6729, 0.7104], ["Y", 0.4192, 0.6695, 0.7903], ["Y", 0.0485, 0.8141, 0.7246], ["Y", 0.1731, 0.825, 0.2606], ["O", 0.573, 0.5084, 0.6505], ["O", 0.2475, 0.256, 0.4952], ["O", 0.4887, 0.4506, 0.4063], ["Y", 0.9506, 0.4797, 0.6043], ["O", 0.9146, 0.1282, 0.7004], ["Y", 0.2914, 0.1286, 0.6666], ["Y", 0.8399, 0.1013, 0.2416], ["O", 0.2893, 0.3196, 0.722], ["Y", 0.4903, 0.8546, 0.296], ["Y", 0.2, 0.1913, 0.2811], ["O", 0.0816, 0.8261, 0.3356], ["O", 0.657, 0.0168, 0.523], ["O", 0.3681, 0.1054, 0.5908], ["O", 0.4272, 0.5456, 0.568], ["O", 0.4892, 0.2209, 0.7153], ["O", 0.103, 0.8218, 0.5404], ["Y", 0.2622, 0.9576, 0.3945], ["Y", 0.4505, 0.0256, 0.767], ["Y", 0.5019, 0.4837, 0.3212], ["O", 0.6725, 0.1124, 0.7933], ["O", 0.7486, 0.8477, 0.6131], ["Y", 0.1162, 0.3637, 0.8594], ["Y", 0.2039, 0.3989, 0.5396], ["Y", 0.2553, 0.7631, 0.5107], ["O", 0.1247, 0.8446, 0.8876], ["O", 0.0191, 0.4559, 0.3624], ["Y", 0.9471, 0.7969, 0.6012], ["O", 0.6686, 0.0655, 0.3125], ["Y", 0.1281, 0.0349, 0.8489], ["Y", 0.9727, 0.1009, 0.6206], ["Y", 0.1384, 0.6693, 0.8424], ["O", 0.6671, 0.7973, 0.77], ["O", 0.8461, 0.5221, 0.4383], ["O", 0.0892, 0.5384, 0.5339], ["O", 0.0929, 0.2801, 0.2253], ["O", 0.9786, 0.6677, 0.7933], ["O", 0.2455, 0.2672, 0.85], ["Y", 0.9097, 0.6007, 0.353], ["Y", 0.5694, 0.1528, 0.5606], ["O", 0.4291, 0.6725, 0.6963], ["O", 0.8228, 0.734, 0.3921], ["Y", 0.6181, 0.7106, 0.4225], ["O", 0.3906, 0.9841, 0.2712], ["O", 0.4613, 0.7607, 0.4675], ["H", 0.1308, 0.305, 0.1896], ["H", 0.64, 0.8149, 0.2039], ["H", 0.9015, 0.5371, 0.2383], ["H", 0.0879, 0.9866, 0.1988], ["H", 0.1685, 0.8643, 0.9224], ["H", 0.8852, 0.0385, 0.9034], ["H", 0.4838, 0.5265, 0.8659], ["H", 0.348, 0.6313, 0.9124]]}, "structure_after_r2scan": {"lattice_angstrom": [[11.0, 0.0, 0.0], [-5.5, 9.526, 0.0], [0.0, 0.0, 24.875]], "sites_fractional": [["Mo", 0.1406, 0.727, 0.0536], ["S", 0.8074, 0.3944, 0.9895], ["S", 0.8075, 0.3939, 0.1162], ["Mo", 0.3091, 0.0611, 0.0526], ["S", 0.9744, 0.7247, 0.9898], ["S", 0.974, 0.7283, 0.1159], ["Mo", 0.1404, 0.2279, 0.0512], ["S", 0.8057, 0.8909, 0.9895], ["S", 0.8105, 0.8951, 0.1146], ["Mo", 0.3068, 0.5606, 0.0532], ["S", 0.9737, 0.2303, 0.989], ["S", 0.9716, 0.2257, 0.1138], ["Mo", 0.4753, 0.8939, 0.0546], ["S", 0.14, 0.5617, 0.9903], ["S", 0.1397, 0.5594, 0.1165], ["Mo", 0.4742, 0.3931, 0.0526], ["S", 0.1428, 0.0605, 0.9887], ["S", 0.1409, 0.0624, 0.113], ["Mo", 0.6407, 0.7261, 0.0534], ["S", 0.3086, 0.3957, 0.9894], ["S", 0.3067, 0.3926, 0.1147], ["Mo", 0.8069, 0.0599, 0.0515], ["S", 0.4751, 0.7284, 0.9913], ["S", 0.4736, 0.7252, 0.1165], ["Mo", 0.6415, 0.2276, 0.053], ["S", 0.3102, 0.8929, 0.9919], ["S", 0.3073, 0.8946, 0.1168], ["Mo", 0.8075, 0.5601, 0.0534], ["S", 0.4753, 0.2274, 0.9896], ["S", 0.4746, 0.2273, 0.1157], ["Mo", 0.9749, 0.8931, 0.0514], ["S", 0.6413, 0.5603, 0.9901], ["S", 0.6401, 0.559, 0.116], ["Mo", 0.9731, 0.3949, 0.0527], ["S", 0.6387, 0.0594, 0.99], ["S", 0.6438, 0.0622, 0.116], ["O", 0.9673, 0.9072, 0.7887], ["O", 0.5785, 0.2988, 0.5123], ["O", 0.78, 0.218, 0.4385], ["O", 0.1246, 0.9681, 0.2327], ["O", 0.9863, 0.578, 0.2636], ["Y", 0.8814, 0.0674, 0.4931], ["Y", 0.2915, 0.6241, 0.3881], ["O", 0.5203, 0.5303, 0.8313], ["O", 0.3915, 0.7857, 0.5859], ["O", 0.2672, 0.6655, 0.2896], ["O", 0.6916, 0.418, 0.3365], ["O", 0.9729, 0.2344, 0.554], ["O", 0.4115, 0.8523, 0.3775], ["Y", 0.2727, 0.7152, 0.6583], ["O", 0.3509, 0.7952, 0.8074], ["Y", 0.6301, 0.3374, 0.4274], ["O", 0.6704, 0.4139, 0.7892], ["Y", 0.2476, 0.2892, 0.4146], ["Y", 0.8294, 0.0162, 0.776], ["Y", 0.654, 0.7088, 0.685], ["O", 0.6942, 0.6733, 0.5042], ["O", 0.8822, 0.2966, 0.2639], ["O", 0.214, 0.1037, 0.3619], ["O", 0.4346, 0.2822, 0.2724], ["O", 0.0463, 0.6675, 0.6514], ["Y", 0.8129, 0.3221, 0.8072], ["O", 0.2804, 0.8957, 0.7051], ["O", 0.9607, 0.2351, 0.799], ["Y", 0.8686, 0.1862, 0.364], ["O", 0.1536, 0.4718, 0.6468], ["O", 0.5049, 0.1358, 0.3857], ["Y", 0.5596, 0.1843, 0.302], ["O", 0.8792, 0.3825, 0.7225], ["Y", 0.5685, 0.7677, 0.5508], ["O", 0.9741, 0.4339, 0.873], ["O", 0.7498, 0.9364, 0.4173], ["Y", 0.6875, 0.3892, 0.6957], ["O", 0.9615, 0.0813, 0.3082], ["Y", 0.9969, 0.4307, 0.4564], ["O", 0.0869, 0.9243, 0.4465], ["O", 0.0113, 0.1605, 0.4197], ["Y", 0.4195, 0.2967, 0.7911], ["O", 0.3743, 0.975, 0.4817], ["O", 0.2624, 0.3857, 0.3264], ["O", 0.2143, 0.4548, 0.451], ["O", 0.8434, 0.5772, 0.5633], ["O", 0.186, 0.4982, 0.7871], ["O", 0.6537, 0.8825, 0.2263], ["Y", 0.9763, 0.9489, 0.3773], ["O", 0.3293, 0.0734, 0.813], ["Y", 0.2165, 0.0389, 0.5246], ["Y", 0.1074, 0.4425, 0.2817], ["O", 0.0614, 0.9512, 0.6628], ["Y", 0.5688, 0.9834, 0.439], ["O", 0.9728, 0.083, 0.8838], ["Y", 0.6135, 0.4773, 0.5608], ["O", 0.1457, 0.6785, 0.4318], ["Y", 0.0534, 0.3418, 0.7235], ["O", 0.7158, 0.3121, 0.6152], ["O", 0.2969, 0.5682, 0.8813], ["O", 0.5156, 0.6714, 0.3432], ["Y", 0.9219, 0.713, 0.4802], ["Y", 0.3476, 0.441, 0.6554], ["Y", 0.7716, 0.6489, 0.7993], ["O", 0.2071, 0.2348, 0.6151], ["O", 0.9786, 0.9669, 0.5459], ["O", 0.8079, 0.6525, 0.7128], ["Y", 0.4168, 0.6489, 0.7909], ["Y", 0.046, 0.7939, 0.726], ["Y", 0.1782, 0.806, 0.2638], ["O", 0.5713, 0.4861, 0.6527], ["O", 0.253, 0.24, 0.4968], ["O", 0.4952, 0.4382, 0.4078], ["Y", 0.9518, 0.4642, 0.6044], ["O", 0.9119, 0.1144, 0.699], ["Y", 0.2921, 0.1106, 0.6684], ["Y", 0.846, 0.0981, 0.2431], ["O", 0.2921, 0.303, 0.7248], ["Y", 0.4995, 0.8447, 0.2982], ["Y", 0.2087, 0.1748, 0.2822], ["O", 0.0857, 0.8129, 0.337], ["O", 0.6608, 0.9996, 0.525], ["O", 0.371, 0.0872, 0.5933], ["O", 0.4299, 0.5294, 0.5703], ["O", 0.4881, 0.1997, 0.719], ["O", 0.1055, 0.8053, 0.5419], ["Y", 0.2703, 0.9432, 0.3957], ["Y", 0.4481, 0.0031, 0.7696], ["Y", 0.5088, 0.4698, 0.3227], ["O", 0.6715, 0.0919, 0.7937], ["O", 0.749, 0.8239, 0.6146], ["Y", 0.1126, 0.3376, 0.8602], ["Y", 0.2089, 0.3843, 0.5402], ["Y", 0.2583, 0.748, 0.5124], ["O", 0.1487, 0.8419, 0.8912], ["O", 0.0209, 0.4337, 0.3635], ["Y", 0.9493, 0.7813, 0.6028], ["O", 0.683, 0.0624, 0.3097], ["Y", 0.1286, 0.0196, 0.8493], ["Y", 0.9777, 0.0863, 0.6205], ["Y", 0.1371, 0.6468, 0.8438], ["O", 0.6645, 0.7764, 0.7705], ["O", 0.8529, 0.5093, 0.44], ["O", 0.094, 0.5241, 0.5352], ["O", 0.1043, 0.2637, 0.2239], ["O", 0.9792, 0.6603, 0.7995], ["O", 0.2514, 0.2524, 0.8512], ["Y", 0.9151, 0.587, 0.3552], ["Y", 0.5724, 0.1361, 0.5627], ["O", 0.4261, 0.6527, 0.6984], ["O", 0.8291, 0.721, 0.3937], ["Y", 0.6262, 0.6998, 0.4229], ["O", 0.3932, 0.9698, 0.2764], ["O", 0.4639, 0.7432, 0.4678], ["H", 0.1531, 0.293, 0.1901], ["H", 0.6493, 0.809, 0.204], ["H", 0.9093, 0.4873, 0.252], ["H", 0.1162, 0.9859, 0.1954], ["H", 0.246, 0.8937, 0.9022], ["H", 0.8877, 0.0411, 0.9045], ["H", 0.4664, 0.496, 0.8641], ["H", 0.3511, 0.6098, 0.9133]]}, "definitions": "The barrier for holes is the channel's valence edge less the insulator's, and that for electrons is the insulator's conduction edge less the channel's. By our own rule, the glass's valence edge passes over one filled level for every 20 anions, which in oxides usually puts it 0.2 to 0.7 eV under the highest, and with nitrogen can put it further. Its conduction edge passes over up to as many empty levels that are spread over fewer than ten atoms.", "notes_on_the_results": {"caveats": ["Half or more of this design's stacks partly crystallised, so its mean barriers aren't those of a wholly amorphous insulator."]}, "run_times": ["r²SCAN and HSE06 on the channel in our DFT code, 2 runs (3 to 12 atoms): 8 to 30 s each on 16 vCPUs (AMD EPYC, Intel Xeon).", "melt, quench and vibrations of the glass with PET-MAD, 6 runs (100 atoms): 794 to 1,457 s each on 4 vCPUs (AMD EPYC, Intel Xeon).", "r²SCAN relaxation of the glass in our DFT code, 6 runs (100 atoms): 71 to 793 s each on 16 vCPUs (AMD EPYC, Intel Xeon).", "levels of the glass in our DFT code, once with HSE06 and twice with dielectric-dependent PBE0, 6 runs (100 atoms): 268 to 374 s each on 16 vCPUs (AMD EPYC, Intel Xeon).", "melt and quench of the film with PET-MAD, 16 runs (122 atoms): 1,244 to 1,571 s each on 4 vCPUs (AMD EPYC).", "relaxation of the sheet on the film with PET-MAD and D3, 16 runs (158 atoms): 456 to 550 s each on 4 vCPUs (AMD EPYC).", "r²SCAN+rVV10 relaxation of the stack in our DFT code, 16 runs (158 atoms): 63 to 151 s each on 16 vCPUs (AMD EPYC)."]}